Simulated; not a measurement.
{"formula": "KAu(IO3)4", "space_group": "C2", "property": "point defect", "of": {"defect": "interstitial Au"}, "method": {"name": "r²SCAN supercell at one k-point, searched from several starting structures in PBEsol, corrected for its size, and set against HSE06's band edges", "program": "VASP 6.6.1, with our DFT code for the band edges and the permittivity, and pydefect 0.10.1 for the correction"}, "notes": ["Charges from +4 to −3 were calculated, in a supercell of 72 atoms whose images lie 10.0 Å apart. There, at one mean-value k-point, away from Γ, VASP relaxed 16 defect structures with PBEsol, and then, with r²SCAN, the best at each charge that the defect held. A relaxation stops, often at its first step in the second functional, once it is predicted to gain under 4 meV more in the first or 8 meV in the second, and that gain is counted. One that runs out of steps may have up to 50 meV left. The size correction (after Kumagai and Oba) uses a static permittivity of 6.8 to 11.2 by axis.", "Each charge's spin was chosen at a k-point that splits degenerate levels, and in PBEsol unless another came close there, so a higher one may be the true one. Only its likeliest places were calculated, so a lower one may have been missed. Only the nearest neighbours are listed, so longer bonds may be left out.", "The remaining notes are on the crystal's structure and ground state.", "In our tests on compounds of Rh, Ir, Pd, Pt or Au with oxygen or a halogen, the gap in r²SCAN was typically 30 to 50% narrower than HSE06's, which may itself be too wide."], "caution": "Some of these results are doubtful; see the notes after them.", "structure": {"cell": {"a": 13.477, "b": 5.485, "c": 8.373, "beta": 108.96}, "sites": [["K", "2a", 0, -0.008, 0], ["Au", "2b", 0, 0.8187, 0.5], ["I", "4c", 0.1533, 0.506, 0.3423], ["I", "4c", 0.1786, 0.5553, 0.8341], ["O", "4c", 0.0263, 0.4297, 0.1983], ["O", "4c", 0.1029, 0.8366, 0.7308], ["O", "4c", 0.1177, 0.82, 0.4043], ["O", "4c", 0.15, 0.3466, 0.5291], ["O", "4c", 0.1984, 0.1473, 0.1888], ["O", "4c", 0.1962, 0.6819, 0.0409]], "relaxed_in": "r²SCAN", "starting_structure": "a calculated one from the Materials Project"}, "values": {"stable_charges": null, "transition_levels": null, "formation_energy_with_fermi_level_at_valence_band_top_eV": null, "formation_energy_with_fermi_level_in_mid_gap_eV": null}, "ground_state": {"method": "r²SCAN", "program": "our DFT code", "energy_above_hull_meV_per_atom": 0, "magnetic_order": "none"}, "notes_on_the_results": {"notes": ["The band edges are HSE06's, by our DFT code, 3.7 eV apart. Aligned by the mean electrostatic potential, HSE06's valence-band top lies 0.69 eV below r²SCAN's, and its conduction-band bottom 0.44 eV above r²SCAN's, whose gap is 2.61 eV with the supercell's settings. These values leave out spin–orbit coupling, which widens the ground state's gap by 0.02 eV. Unless it is said below, a deep level stays put while those edges move, so its depth changes by that edge's shift.", "The defect's levels aren't settled, since at a charge of −3 the whole cell rearranged. Started from the same rearrangement, the perfect supercell gains nothing that matters in PBEsol, so the rearrangement is the defect's own, and reaches too far for this cell.", "The study goes on without counting those runs of the defect, so none of the numbers below is settled. That leaves no calculated state at a charge of −3, though one there may be stable. It may lie far lower, so any formation energy below may be far too high, and any charge beyond those that were calculated is a guess. As the Fermi level rises through the gap, the defect's charge goes from +3 to +2, then +1, then 0, then −1, then −2. (+3/+2) lies 0.61 eV above the valence-band top and 3.13 eV below the conduction-band bottom. (+2/+1) lies 0.62 eV above the valence-band top and 3.12 eV below the conduction-band bottom. (+1/0) lies 2.77 eV above the valence-band top and 0.97 eV below the conduction-band bottom. (0/−1) lies 2.82 eV above the valence-band top and 0.92 eV below the conduction-band bottom. (−1/−2) lies 3.16 eV above the valence-band top and 0.58 eV below the conduction-band bottom.", "At a charge of +3, it has 4 O at 2.00 to 2.13 Å, and one K atom has moved 0.9 Å away from it. At a charge of +2, with one unpaired electron and 71% of the atoms' spin on one Au and one O, it has 3 O at 2.00 to 2.20 Å. At a charge of +1, it has 2 O at 2.04 Å. At a charge of 0, with one unpaired electron and 53% of the atoms' spin on one Au, it has 2 O at 2.03 Å, and one K atom has moved 0.7 Å away from it. At a charge of −1, it has 2 O at 2.02 Å, and one O atom has moved 1.5 Å away from it.", "Formation energy, not settled: 1.58 eV with the Fermi level in mid-gap (−1.52 eV at the valence-band top and 0.99 eV at the conduction-band bottom), with a chemical potential, counted from the element at 0 K, of −0.36 eV for Au, in equilibrium with solid K₂Au(IO₃)₅ from the Materials Project and solid Au₂O₃ from the Materials Project. By these energies the crystal can't form from I₂ and O₂ at 1000 K and 1 bar (−1.06 eV for I and −1.10 eV for O), so the growth that needs the least of those gases is taken, whether or not it is the best. Where the energy is below zero, the defect would form until it had moved the Fermi level.", "At a charge of 0 the defect can capture a hole from the valence-band top, which frees 2.77 eV. Its luminescence isn't settled, since its levels aren't, so these numbers are only for information. The atoms then move, by 6.6 amu^½ Å in mass-weighted distance, and give 1.07 eV to phonons, so the emission peaks at 1.70 eV. Of that relaxation, 0.26 eV is the correction for the cell's size, mostly for the ions' polarisation beyond it. The motion and its forces are only those within the cell. By the forces that set off that motion, the phonons' mean energy is 54 meV, and so the Huang–Rhys factor is 20. That makes the band 0.57 eV wide at half its height in the cold, and 0.64 eV at 300 K. The two states' parabolas cross 0.68 eV up, which is the classical barrier to capture without light. Any error in HSE06's gap passes into these energies.", "At a charge of −3 at least one starting structure didn't settle, or rearranged the whole cell, and is left out. Where Au has a partly filled d or f shell, its levels are less sure, since r²SCAN misplaces such a shell.", "These further numbers aren't settled. A state at a charge of −3 isn't counted, since the whole cell rearranged. If it is counted, then by r²SCAN's own states, at +3, +2, +1, 0, −1, −2 and −3, (−2/−3) lies 0.08 eV below the conduction-band bottom.", "Another form of this crystal is 2 meV per atom lower, so this one may be unstable to a distortion that this supercell can't hold."], "on_the_method": {"known_error": "This sort of defect wasn't checked systematically, but donors' levels deeper than 0.1 eV were 0.4 eV from measured ones on average, and anion vacancies' 0.6 eV; formation energies were 0.5 eV off for Schottky and Frenkel pairs, nearly all in halides, and a like calculation of neutral oxygen vacancies was 0.8 eV off."}}, "run_times": {"this_property": ["Our DFT code, r²SCAN single point (18 atoms, 36 k-points): 22 s on 4 vCPUs (Intel Xeon).", "Our DFT code, HSE06 single point with band energies (18 atoms, 36 k-points, bands at 3 k-points): 4.1 min on 16 vCPUs (Intel Xeon).", "Our DFT code, r²SCAN single point with band energies (18 atoms, 72 k-points, bands at 4 k-points): 38 s on 4 vCPUs (Intel Xeon).", "Our DFT code, r²SCAN DFPT Γ-point phonons, permittivity and Born charges with their ground state (18 atoms, 50 k-points, further k-points of its own for the field's response): 96 s on 16 vCPUs (Intel Xeon).", "pydefect, finite-size charge corrections, 23 runs: 2 to 3 s each on 4 vCPUs, summing to 57 s.", "Its runs, timed or not, include those on the perfect crystal, and any on an element, but not those behind its hull of competing phases."]}}